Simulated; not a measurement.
{"material": "amorphous SiO₂/largely crystalline HfO₂ with an oxide layer of 75% B and 25% Ba", "family": "dipole layers between amorphous silica and largely crystalline hafnia", "design": {"dopant": "B", "codopant": "Ba", "share": 25}, "added_cations_1e14_per_cm2": {"B": 5.44, "Ba": 1.81}, "method": "Learned potentials made this structure. NEP89 quenched the two films, and PET-MAD relaxed them, and then, with every mass set to 25 u, melted the middle of the stack at 5000 K, held it at 3200 K for 4.5 ps, cooled it to 1400 K in 9 ps and then to 100 K, and relaxed it. r²SCAN at 500 eV (PAW, Γ point, dipole correction) then relaxed it for up to 12 steps, towards 0.12 eV/Å. Atoms tagged 0 stayed where the potentials put them, and those tagged 2 moved as one body. The undoped stacks' and crystalline oxides' values were calculated beforehand in the DFT code, with the same PAW files. A threshold shift is the vacuum step of a blank, which is the same stack with a layer of HfO₂, less this stack's.", "check_against_measurements": "This method missed its check: for six elements, differences between mean shifts were 0.32 V off, where 0.25 was allowed and predicting no change gives 0.44. That supports a large change's direction, and not its size. The other quantities are unchecked. No measured shift was compared for B. No measured shift was compared for Ba.", "limits": "There is no silicon channel, gate metal or fixed charge, and the layer was put at the interface by hand. The potentials have no explicit long-range electrostatics. PET-MAD's energies favour large dipoles more than r²SCAN's do, so it probably exaggerates differences between layers. The slab's free faces can set its gap. The melt's height is fixed by an assumed volume for each oxide, which the added thickness mostly repeats.", "note": "This is one small glass. Its step scatters from glass to glass by 0.6 to 1.2 V, depending on the layer, so only the mean of many is a prediction. A state's shares are as the DFT code divides it among the atoms, and another division would give other shares.", "zero_of_the_shifts": "The blank only adds HfO₂ to HfO₂, which should shift nothing, yet its vacuum step lies 0.26 ± 0.05 V from that of the stack with no layer, for an unknown cause. So the zero of these shifts is unsure by about that much, and those from the blank were mostly more negative than the measured ones.", "threshold_shift_of_all_cells_V": {"mean": -0.662, "standard_error": 0.083, "cells": 128, "mean_from_the_stack_with_no_layer": -0.397}, "r2SCAN": {"vacuum_step_hafnia_less_silica_eV": -1.069, "slab_gap_eV": 3.542, "highest_filled_state_shares": {"O": 0.93, "Si": 0.04, "Hf": 0.0, "B": 0.0, "Ba": 0.02}, "lowest_empty_state_shares": {"O": 0.42, "Si": 0.0, "Hf": 0.55, "B": 0.02, "Ba": 0.01}, "threshold_shift_V": 0.295, "largest_force_left_eV_per_angstrom": 0.071, "dopants": {"B": {"effective_coordination_number": 2.98, "oxygen_bond_angstrom": 1.369, "share_of_its_oxygens_on_Si": 0.07, "share_of_its_oxygens_on_Hf": 0.73}, "Ba": {"effective_coordination_number": 4.85, "oxygen_bond_angstrom": 2.713, "share_of_its_oxygens_on_Si": 0.42, "share_of_its_oxygens_on_Hf": 0.58}}, "Si_O_Si_bridges": 46, "oxygens_on_one_Si": 4, "O_O_bonds": 0}, "structure_from_the_learned_potentials": {"cell_angstrom": [10.5, 10.5, 29.0], "elements": "O O O O O O Si O O O O Si O Si O O O O O O Si Si O O O Si O O Si Si O O Si O O O Si Si O O O Si O Si O Si O O O O O Si Si Si O O Si Si O Si O Si O Si O O O Si O O O Si O O O Hf O O O Hf Hf Hf O O O Hf Hf O O O O O O O O O O O Hf O O Hf O Hf O Hf O O Hf Hf O O Hf O O Hf Hf Hf O O O O O Hf Hf Hf O O O O O O Hf O O O Hf Hf O O Hf Hf O O O O B B O B O Ba O O O B B Ba O O B O O", "tags": "1000110101101101010001000110101111010011010010111001100011011011001000101211222212112122121222211111122121122121211221122221211112122112111222121111111111111111111", "positions_angstrom": [[10.177, 5.044, 12.377], [0.661, 9.747, 8.196], [6.392, 0.08, 5.932], [7.056, 6.276, 7.821], [9.119, 1.532, 11.755], [6.513, 4.865, 9.83], [3.548, 4.322, 8.443], [0.895, 0.699, 12.878], [1.014, 5.761, 5.573], [10.02, 9.519, 11.735], [1.582, 8.639, 13.133], [2.032, 4.522, 5.872], [6.46, 7.534, 10.542], [7.162, 8.906, 9.836], [0.21, 8.219, 6.078], [8.417, 1.991, 9.419], [8.786, 9.761, 6.921], [3.517, 5.458, 9.597], [6.623, 9.384, 8.346], [3.448, 2.837, 9.09], [7.683, 5.137, 8.752], [2.737, 8.868, 11.882], [4.848, 4.446, 7.474], [6.923, 8.059, 5.996], [3.56, 4.6, 5.22], [10.39, 5.979, 9.486], [4.979, 5.54, 11.754], [0.083, 6.417, 7.985], [1.546, 10.277, 9.452], [8.781, 2.547, 7.946], [8.721, 8.428, 9.754], [2.39, 4.994, 11.956], [0.32, 9.708, 13.142], [1.837, 9.185, 10.562], [0.452, 0.403, 5.818], [0.995, 2.884, 11.854], [10.4, 6.648, 6.375], [6.131, 1.59, 6.499], [0.712, 4.669, 9.951], [0.687, 9.13, 19.158], [1.228, 3.154, 5.423], [0.922, 4.436, 11.549], [7.602, 1.926, 7.058], [0.953, 1.858, 6.384], [0.309, 7.156, 10.511], [5.069, 4.354, 5.867], [8.825, 5.709, 9.764], [3.763, 9.983, 12.264], [6.509, 2.153, 11.432], [2.431, 1.623, 6.994], [10.278, 2.245, 7.438], [0.219, 1.485, 11.608], [7.74, 1.389, 10.828], [3.51, 1.493, 8.186], [5.62, 2.829, 5.547], [5.017, 1.381, 7.652], [9.629, 8.131, 11.052], [6.397, 5.937, 11.074], [8.871, 6.285, 5.888], [3.512, 5.876, 11.174], [0.76, 1.016, 10.142], [7.275, 6.494, 6.23], [7.438, 5.462, 12.237], [8.867, 5.888, 12.823], [2.263, 4.556, 7.484], [8.531, 4.134, 7.814], [7.243, 10.289, 10.682], [10.399, 9.663, 6.751], [6.222, 5.468, 5.475], [3.064, 0.186, 8.995], [9.973, 9.613, 14.489], [7.186, 9.444, 6.81], [5.094, 8.068, 19.015], [4.089, 10.228, 23.767], [0.698, 3.709, 19.594], [9.491, 2.399, 19.615], [9.325, 2.581, 21.766], [7.585, 7.788, 23.722], [7.591, 10.23, 23.77], [5.836, 3.829, 23.35], [5.594, 2.807, 19.711], [7.588, 1.17, 22.245], [6.423, 9.386, 17.239], [7.801, 6.801, 20.037], [4.087, 2.535, 23.717], [2.269, 5.117, 19.607], [4.091, 6.415, 22.244], [9.338, 0.051, 21.956], [8.092, 9.287, 19.019], [4.086, 4.978, 23.775], [2.733, 8.106, 18.64], [2.331, 2.575, 21.764], [0.591, 4.975, 23.78], [9.333, 7.829, 21.764], [5.84, 0.052, 21.952], [4.572, 10.307, 16.065], [4.625, 4.185, 16.157], [6.297, 6.452, 16.783], [1.61, 3.514, 16.035], [7.53, 1.636, 19.951], [0.453, 6.351, 19.992], [5.841, 9.08, 23.342], [5.834, 2.578, 21.762], [9.961, 0.671, 15.923], [7.586, 4.98, 23.779], [10.116, 5.281, 18.28], [3.745, 6.453, 20.014], [0.581, 2.533, 23.72], [9.335, 3.83, 23.354], [6.903, 7.631, 18.486], [5.84, 5.299, 21.96], [1.277, 10.148, 16.231], [7.588, 6.418, 22.25], [4.22, 1.315, 20.133], [9.468, 1.135, 18.002], [2.342, 9.077, 23.342], [0.592, 6.412, 22.247], [7.482, 0.542, 17.908], [8.964, 5.886, 14.44], [2.347, 7.824, 21.758], [7.581, 2.536, 23.722], [4.095, 7.786, 23.715], [9.34, 5.303, 21.967], [2.347, 1.904, 19.589], [4.088, 1.166, 22.242], [6.394, 4.147, 17.061], [0.564, 1.217, 20.197], [7.944, 4.256, 15.827], [1.665, 5.224, 17.713], [0.597, 7.783, 23.714], [10.222, 4.973, 16.186], [2.34, 5.297, 21.957], [9.339, 9.081, 23.347], [6.06, 4.571, 18.928], [2.144, 2.336, 17.614], [0.589, 10.224, 23.773], [9.602, 8.092, 19.699], [2.876, 0.698, 16.517], [6.14, 2.182, 17.793], [2.336, 0.049, 21.954], [0.587, 1.165, 22.247], [2.337, 3.828, 23.35], [4.584, 6.282, 15.064], [5.841, 7.827, 21.758], [2.62, 5.023, 15.106], [3.298, 7.408, 11.515], [3.874, 7.596, 19.248], [1.99, 9.282, 18.839], [9.296, 7.077, 17.918], [3.94, 5.122, 15.435], [8.738, 3.936, 18.549], [4.244, 1.852, 12.355], [8.0, 0.632, 16.031], [2.771, 2.128, 15.157], [5.571, 8.292, 15.356], [5.539, 6.987, 15.741], [9.021, 4.968, 15.474], [1.087, 7.472, 15.608], [3.586, 3.652, 19.552], [8.993, 7.417, 12.356], [5.528, 9.37, 16.203], [0.064, 2.43, 15.432], [2.581, 0.005, 18.6]]}, "structure_after_r2SCAN": {"cell_angstrom": [10.5, 10.5, 29.0], "elements": "O O O O O O Si O O O O Si O Si O O O O O O Si Si O O O Si O O Si Si O O Si O O O Si Si O O O Si O Si O Si O O O O O Si Si Si O O Si Si O Si O Si O Si O O O Si O O O Si O O O Hf O O O Hf Hf Hf O O O Hf Hf O O O O O O O O O O O Hf O O Hf O Hf O Hf O O Hf Hf O O Hf O O Hf Hf Hf O O O O O Hf Hf Hf O O O O O O Hf O O O Hf Hf O O Hf Hf O O O O B B O B O Ba O O O B B Ba O O B O O", "tags": "1000110101101101010001000110101111010011010010111001100011011011001000101211222212112122121222211111122121122121211221122221211112122112111222121111111111111111111", "positions_angstrom": [[10.15, 4.965, 12.306], [0.661, 9.747, 8.196], [6.392, 0.08, 5.932], [7.056, 6.276, 7.821], [9.183, 1.523, 11.762], [6.528, 4.868, 9.845], [3.548, 4.322, 8.443], [0.952, 0.662, 12.878], [1.014, 5.761, 5.573], [10.084, 9.481, 11.734], [1.709, 8.609, 13.06], [2.032, 4.522, 5.872], [6.489, 7.532, 10.555], [7.188, 8.907, 9.837], [0.21, 8.219, 6.078], [8.453, 1.988, 9.42], [8.786, 9.761, 6.921], [3.532, 5.455, 9.592], [6.623, 9.384, 8.346], [3.448, 2.837, 9.09], [7.683, 5.137, 8.752], [2.83, 8.879, 11.802], [4.848, 4.446, 7.474], [6.923, 8.059, 5.996], [3.56, 4.6, 5.22], [10.399, 5.951, 9.477], [4.991, 5.506, 11.76], [0.083, 6.417, 7.985], [1.558, 10.262, 9.442], [8.781, 2.547, 7.946], [8.746, 8.418, 9.748], [2.355, 5.083, 11.939], [0.428, 9.648, 13.114], [1.874, 9.138, 10.513], [0.452, 0.403, 5.818], [1.076, 2.87, 11.855], [10.4, 6.648, 6.375], [6.131, 1.59, 6.499], [0.721, 4.629, 9.913], [0.985, 8.958, 19.09], [1.228, 3.154, 5.423], [0.939, 4.414, 11.512], [7.602, 1.926, 7.058], [0.953, 1.858, 6.384], [0.337, 7.122, 10.499], [5.069, 4.354, 5.867], [8.834, 5.697, 9.761], [3.833, 10.014, 12.171], [6.591, 2.162, 11.464], [2.431, 1.623, 6.994], [10.278, 2.245, 7.438], [0.282, 1.473, 11.621], [7.802, 1.389, 10.836], [3.51, 1.493, 8.186], [5.62, 2.829, 5.547], [5.017, 1.381, 7.652], [9.665, 8.108, 11.038], [6.415, 5.934, 11.097], [8.871, 6.285, 5.888], [3.539, 5.884, 11.162], [0.791, 0.995, 10.152], [7.275, 6.494, 6.23], [7.44, 5.472, 12.285], [8.905, 5.866, 12.82], [2.263, 4.556, 7.484], [8.531, 4.134, 7.814], [7.303, 10.292, 10.676], [10.399, 9.663, 6.751], [6.222, 5.468, 5.475], [3.064, 0.186, 8.995], [10.158, 9.48, 14.495], [7.186, 9.444, 6.81], [5.385, 7.938, 18.962], [4.416, 10.069, 23.702], [1.012, 3.549, 19.518], [9.814, 2.231, 19.555], [9.653, 2.423, 21.701], [7.913, 7.629, 23.657], [7.918, 10.072, 23.705], [6.164, 3.67, 23.285], [5.909, 2.674, 19.652], [7.915, 1.012, 22.18], [6.74, 9.216, 17.197], [8.105, 6.621, 19.998], [4.414, 2.376, 23.652], [2.581, 4.96, 19.525], [4.419, 6.256, 22.179], [9.666, -0.108, 21.891], [8.384, 9.106, 19.001], [4.413, 4.82, 23.71], [3.024, 7.92, 18.569], [2.659, 2.416, 21.7], [0.919, 4.816, 23.715], [9.661, 7.67, 21.699], [6.168, -0.107, 21.888], [4.916, 10.187, 16.025], [4.966, 4.002, 15.977], [6.552, 6.285, 16.737], [1.919, 3.315, 15.984], [7.848, 1.49, 19.898], [0.759, 6.181, 19.91], [6.168, 8.922, 23.277], [6.161, 2.42, 21.697], [10.236, 0.499, 15.945], [7.914, 4.821, 23.714], [10.426, 5.116, 18.183], [4.062, 6.292, 19.948], [0.909, 2.374, 23.655], [9.663, 3.671, 23.289], [7.198, 7.458, 18.454], [6.167, 5.141, 21.895], [1.581, 9.952, 16.174], [7.916, 6.26, 22.185], [4.55, 1.167, 20.066], [9.777, 0.91, 17.991], [2.669, 8.918, 23.278], [0.919, 6.254, 22.182], [7.767, 0.373, 17.888], [9.135, 5.866, 14.425], [2.675, 7.665, 21.693], [7.908, 2.378, 23.658], [4.423, 7.627, 23.65], [9.667, 5.144, 21.902], [2.676, 1.74, 19.531], [4.415, 1.007, 22.177], [6.694, 3.97, 16.971], [0.894, 1.062, 20.135], [8.239, 4.127, 15.748], [1.98, 5.028, 17.617], [0.924, 7.624, 23.649], [10.505, 4.89, 16.072], [2.667, 5.138, 21.892], [9.666, 8.923, 23.282], [6.367, 4.424, 18.831], [2.51, 2.161, 17.553], [0.917, 10.065, 23.708], [9.905, 7.915, 19.64], [3.176, 0.498, 16.47], [6.436, 2.027, 17.743], [2.664, -0.11, 21.889], [0.914, 1.006, 22.182], [2.665, 3.67, 23.285], [4.689, 6.226, 15.172], [6.168, 7.669, 21.693], [2.905, 4.768, 14.969], [3.428, 7.431, 11.453], [4.175, 7.441, 19.188], [2.287, 9.101, 18.773], [9.548, 6.892, 17.875], [4.2, 4.952, 15.365], [9.074, 3.742, 18.44], [4.389, 1.854, 12.522], [8.269, 0.509, 16.022], [3.05, 1.918, 15.093], [5.864, 8.146, 15.313], [5.765, 6.858, 15.748], [9.279, 4.899, 15.407], [1.439, 7.277, 15.434], [3.902, 3.505, 19.492], [9.042, 7.385, 12.339], [5.851, 9.224, 16.157], [0.33, 2.264, 15.486], [2.892, -0.18, 18.548]]}, "run_times": ["melt and quench of 2 cells with the learned potential PET-MAD, 64 runs (163 atoms): 2,264 to 5,945 s each on 4 vCPUs (AMD EPYC, Intel Xeon).", "r²SCAN relaxation, 128 runs (163 atoms): 100 to 1,123 s each on 16 vCPUs (AMD EPYC, Intel Xeon).", "HSE06 single point, 4 runs (163 atoms): 363 to 443 s each on 16 vCPUs (AMD EPYC)."]}